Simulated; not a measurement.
{"formula": "Nb2S2IBr", "space_group": "Imm2", "property": "relaxed structure and formation energy", "method": {"name": "r²SCAN+rVV10", "program": "dft"}, "notes": ["A learned potential took the relaxation's first steps, and DFT finished it. No distortion of lower symmetry was looked for, except any that an order of spins or orbitals brings, so the crystal may be unstable against one.", "The values with spin–orbit coupling rest on a further run, with no atom moved. All the others leave it out.", "The hull is built from a list of measured and predicted phases of these elements, in the same method. Most of those were relaxed by a learned potential and then loosely by DFT, which in a few left the potential's cell as it was.", "In our tests the cohesive energies of 22 transition metals missed by 0.4 eV per atom on average, and a compound carries its elements' errors in proportion.", "A label such as Nb1 counts that element's sites, in the structure's order.", "Our list of phases has no other structure of this formula, so none was compared."], "caution": "Some of these results are doubtful; see the notes after them.", "values": {"formation_energy_eV_per_atom": -1.148, "energy_above_hull_meV_per_atom": 17, "cohesive_energy_eV_per_atom": 4.92, "band_gap_eV": 0.33, "gap_is_direct": true, "least_direct_gap_eV": 0.33, "density_g_per_cm3": 5.3, "volume_Å3_per_atom": 23.86, "magnetic_order": "none", "formation_energy_with_spin_orbit_eV_per_atom": -1.142, "band_gap_with_spin_orbit_eV": 0.33, "least_direct_gap_with_spin_orbit_eV": 0.33, "dimensions_of_bonding": 3, "is_polar": true, "nearest_neighbours_Å": {"Nb–S": 2.38, "Nb–Br": 2.82, "Nb–I": 2.98}, "neighbours": {"Nb1": "3 S (1 at 2.38 and 2 at 2.40 Å), 2 Br at 2.82 Å, 2 Nb at 2.89 Å and 1 I at 3.00 Å [NbS₃Br₂I octahedron, angles 78 to 106°]", "Nb2": "3 S (1 at 2.42 and 2 at 2.45 Å), 3 Nb (1 at 2.73 and 2 at 2.89 Å), 1 Br at 2.88 Å and 2 I at 2.98 Å [NbS₃BrI₂ octahedron, angles 77 to 109°]", "S1": "3 Nb (1 at 2.38 and 2 at 2.45 Å)", "S2": "3 Nb (2 at 2.40 and 1 at 2.42 Å)", "I": "3 Nb (2 at 2.98 and 1 at 3.00 Å)", "Br": "3 Nb (2 at 2.82 and 1 at 2.88 Å)"}, "lowest_mixture_of_other_formulas": [{"formula": "Nb2S3", "space_group": "P6_322", "share_of_atoms": 0.476, "formation_energy_eV_per_atom": -1.361, "structure_is_from": "our own calculations"}, {"formula": "Nb3SBr7", "space_group": "P3m1", "share_of_atoms": 0.262, "formation_energy_eV_per_atom": -1.196, "structure_is_from": "the Materials Project"}, {"formula": "Nb3SI7", "space_group": "P6_3mc", "share_of_atoms": 0.262, "formation_energy_eV_per_atom": -0.774, "structure_is_by_analogy": true}], "energy_above_that_mixture_meV_per_atom": 17}, "structure": {"cell": {"a": 7.543, "b": 7.368, "c": 10.301}, "sites": [["Nb", "4c", 0.2144, 0, 0], ["Nb", "4d", 0, 0.1851, 0.1909], ["S", "4c", 0.2641, 0, 0.2286], ["S", "4d", 0, 0.234, 0.9589], ["I", "4c", 0.2529, 0, 0.7105], ["Br", "4d", 0, 0.2588, 0.465]], "relaxed_in": "r²SCAN+rVV10", "before_relaxation": {"source": "a calculated one, made by putting other elements into a structure from the Materials Project or the Crystallography Open Database and relaxing it with the learned potential PET-OMat", "space_group": "Imm2", "cell": {"a": 7.486, "b": 7.571, "c": 10.619}, "sites": [["Nb", "4c", 0.2011, 0, 0], ["Nb", "4d", 0, 0.1935, 0.1973], ["S", "4c", 0.256, 0, 0.2253], ["S", "4d", 0, 0.2469, 0.9724], ["I", "4c", 0.2482, 0, 0.7199], ["Br", "4d", 0, 0.2652, 0.4651]]}}, "notes_on_the_results": {"notes": ["With a gap as narrow as this crystal's, r²SCAN+rVV10 can put the wrong valley lowest, as it does in Ge.", "Through its 3 S, 1 I and 2 Br, Nb1 shares edges with 6 Nb. Through its 3 S, 2 I and 1 Br, Nb2 shares edges with 6 Nb.", "The formation energy is relative to bcc Nb, orthorhombic S₈, solid I₂ and solid Br₂.", "No lower state came from starting with parallel or opposed spins. The first, coarse run had moments, which died in the relaxation.", "The band gap is direct, at the zone-boundary point k = (0, 0, 1). Here k is in the reciprocal axes of the conventional cell.", "Spin–orbit coupling changes the gap by at most a third, and on average narrows the direct gaps by under a third of the least one, so the bands are taken not to be inverted by it.", "In r²SCAN+rVV10, a gap as narrow as this crystal's is often half the real one, or less."], "on_the_method": {"known_error": "On compounds with a large volume per atom in our tests, it missed measured formation enthalpies by 0.06 eV per atom and volumes by 1.7% on average. Its competing phases and elements may have used any of our builds. Put on one zero, their energies agreed within 0.13 meV per atom in nine of ten, but about one magnetic run in fifty ended in another state."}}, "run_times": {"relaxation_and_ground_state": ["r²SCAN+rVV10 single point, 9 runs (12 atoms): from 14 s (48 k-points, light settings) to 40 s (192 k-points) on 4 vCPUs (Intel Xeon), summing to 3.5 min.", "r²SCAN+rVV10 single point, 6 runs (spin-polarised, light settings): from 10 s (12 atoms, 48 k-points) to 26 s (24 atoms, 24 k-points) on 16 vCPUs, summing to 1.7 min.", "r²SCAN+rVV10 relaxation, 2 runs (12 atoms, 72 k-points, spin-polarised): 14 s (9 steps) and 40 s (8 steps) on 16 vCPUs.", "r²SCAN+rVV10 single point with band energies (12 atoms, 72 k-points, bands at 92 k-points): 18 s on 16 vCPUs (Intel Xeon).", "r²SCAN+rVV10 single point with band energies (12 atoms, 72 k-points, bands at 4 k-points): 16 s on 4 vCPUs (Intel Xeon).", "r²SCAN+rVV10+SOC single point with band energies, 2 runs (12 atoms, 48 k-points): 19 s (bands at 9 k-points) and 19 s (with a search for the band edges over many further k-points) on 16 vCPUs.", "Together these used 71 vCPU-minutes."]}}